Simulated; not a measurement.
{"material": "amorphous Ti₉₂Hf₈ oxide", "family": "optical oxide films and glasses", "design": {"base": "Ti", "second": "Hf", "second_percent": 8, "third": null, "third_percent": 0, "fourth": null, "fourth_percent": 0}, "nominal_atomic_percent": {"Hf": 2.67, "O": 66.67, "Ti": 30.67}, "method": "One cell of this glass, which learned potentials quenched from the melt and DFT then relaxed. One cell's values scatter about the glass's. Springs kept the hot anions from pairing. So fast a quench leaves more disorder than a real glass has, and the composition may really crystallise or unmix. VASP then calculated the cells in r²SCAN+rVV10 at one k-point, without spin. A learned potential proposes how the ions follow a strain or a field, and directions in which it slides are pinned. That can leave one cell's modulus a fifth too high. The moduli are Voigt's averages, an upper bound. Neighbours are counted within 1.32 times the cation's usual distance to its three nearest anions, and their means are over the cations. The mean bond length averages each kind of bond's median. The formation energy is from the elements' crystals and molecules, with no correction. The electrons' responses are plain r²SCAN's. The spectrum is of independent electrons on a finer mesh, with the empty bands raised by HSE06's shift. Tauc's line is fitted where α is 30,000 to 200,000 per cm, and no gap is given where it ends well below the cells' lowest transitions. The index is at 633 nm, from ε∞ in a finite field, with that spectrum's dispersion.", "check_against_measurements": {"summary": "Against measurements on dense films and bulk glasses of oxides and oxynitrides, this method's mean error, and its root-mean-square error in a change, were: density 1% low and 5% (45 cases); Young's modulus 18% low and 21% (29 cases); index 1% high and 3% (34 cases); dielectric constant κ 3% low and 37% (76 cases); Tauc gap 13% low and 23% (31 cases, and 1 with no value). Over amorphous materials of all sorts, they were 1% high and 2% for 50 bond lengths, and 1% high and 13% for 53 coordination numbers. No formation energy or thermal conductivity was compared.", "properties": {"density": {"bar": "met", "least_change_taken_as_resolved": "12%"}, "Young's modulus": {"bar": "missed, with an error in a change of 21% (23% among films), against a bar of 11% and 64% for predicting no change", "least_change_taken_as_resolved": "26%"}, "refractive index": {"bar": "missed, with an error in a change of 4.1% among films, against a bar of 3.5% and 19% for predicting no change", "least_change_taken_as_resolved": "7%"}, "dielectric constant κ": {"bar": "missed, with an error in a change of 37% (45% among films), against a bar of 15% and 90% for predicting no change", "least_change_taken_as_resolved": "57%"}, "Tauc gap": {"bar": "missed, with an error in a change of 23%, against a bar of 9% and 39% for predicting no change", "least_change_taken_as_resolved": "26%"}, "mean bond length": {"bar": "missed, with an error in a change of 2.7% among films, against a bar of 2% and 22% for predicting no change", "least_change_taken_as_resolved": "4%"}, "mean coordination number": {"bar": "missed, with an error in a change of 13% (15% among films), against a bar of 10% and 69% for predicting no change", "least_change_taken_as_resolved": "17%"}}}, "atoms_in_the_cell": {"Hf": 2, "O": 66, "Ti": 31}, "density_g_per_cm3": 4.265, "youngs_modulus_gpa": 111.244, "mean_coordination": 5.788, "mean_bond_length_angstrom": 1.961, "formation_energy_ev_per_atom": -3.309, "bulk_modulus_gpa": 111.834, "shear_modulus_gpa": 41.689, "failures": [], "structure_from_the_learned_potential": {"cubic_cell_side_angstrom": 10.415, "positions_angstrom": {"Hf": [[3.545, 9.312, 3.258], [6.987, 1.762, 0.816]], "O": [[5.724, 2.124, 2.534], [2.223, 7.247, 7.171], [7.272, 1.998, 4.639], [7.237, 5.368, 5.745], [8.775, 6.828, 7.172], [3.721, 7.671, 1.771], [2.013, 10.232, 4.316], [0.311, 3.078, 3.099], [7.523, 10.034, 4.654], [2.764, 2.36, 9.371], [4.963, 3.636, 4.461], [5.058, 5.856, 3.136], [10.0, 0.095, 4.705], [10.265, 0.96, 0.016], [0.441, 0.595, 2.366], [0.517, 5.467, 6.283], [5.883, 10.374, 7.35], [7.116, 7.234, 2.34], [4.653, 0.335, 4.613], [9.444, 8.872, 2.512], [3.687, 5.38, 6.35], [0.135, 7.539, 0.328], [5.695, 7.187, 5.49], [5.9, 9.024, 0.101], [8.74, 2.629, 1.639], [6.505, 5.377, 8.292], [1.913, 3.728, 6.848], [1.561, 8.598, 2.391], [2.78, 4.867, 9.203], [0.254, 7.722, 4.939], [3.748, 4.286, 1.804], [7.361, 0.197, 2.121], [8.101, 2.907, 6.735], [7.357, 8.257, 8.315], [2.047, 5.128, 3.984], [6.44, 3.85, 0.809], [1.944, 5.855, 1.251], [10.312, 2.307, 5.448], [9.568, 4.807, 4.5], [1.459, 0.302, 7.859], [9.108, 9.425, 9.861], [3.298, 7.459, 4.314], [3.419, 1.76, 6.781], [3.637, 0.008, 1.665], [8.882, 0.326, 7.24], [2.825, 7.611, 9.49], [5.643, 9.073, 3.03], [2.306, 2.647, 4.636], [0.329, 5.973, 8.817], [3.792, 9.996, 8.951], [10.413, 2.247, 8.306], [3.356, 9.16, 6.532], [5.152, 1.462, 10.394], [5.64, 6.314, 0.296], [2.233, 2.192, 1.188], [7.172, 4.48, 3.41], [5.409, 3.284, 6.814], [0.603, 3.886, 0.306], [8.13, 7.439, 4.491], [7.783, 1.676, 9.394], [5.047, 7.592, 7.791], [1.59, 9.57, 10.389], [9.39, 5.406, 1.861], [8.378, 6.585, 10.125], [0.264, 8.718, 8.121], [8.687, 4.282, 9.612]], "Ti": [[2.041, 7.685, 0.649], [8.979, 4.031, 2.834], [3.827, 7.194, 6.058], [6.682, 3.56, 5.614], [0.477, 9.084, 3.837], [3.126, 5.925, 2.82], [0.391, 2.181, 1.317], [3.54, 0.818, 0.062], [0.875, 4.08, 5.028], [9.5, 6.44, 5.53], [0.99, 1.456, 4.133], [3.806, 3.53, 5.886], [5.454, 3.965, 2.475], [1.877, 2.127, 7.879], [8.723, 1.089, 5.619], [2.471, 3.983, 0.334], [6.264, 0.661, 3.643], [1.8, 5.554, 7.786], [9.226, 7.774, 8.889], [7.749, 8.837, 3.176], [6.971, 5.306, 10.021], [10.095, 0.166, 8.593], [0.009, 9.652, 0.926], [8.705, 2.87, 8.47], [5.658, 9.078, 8.676], [5.579, 7.783, 1.347], [10.045, 5.592, 0.132], [6.656, 6.286, 4.086], [2.262, 8.892, 8.244], [6.743, 6.784, 7.164], [4.365, 0.234, 6.455]]}}, "structure_relaxed_by_dft": {"cubic_cell_side_angstrom": 10.409, "positions_angstrom": {"Hf": [[3.557, 9.327, 3.256], [6.991, 1.759, 0.8]], "O": [[5.737, 2.1, 2.518], [2.24, 7.227, 7.161], [7.323, 1.992, 4.59], [7.155, 5.353, 5.753], [8.74, 6.831, 7.129], [3.747, 7.673, 1.766], [2.024, 10.242, 4.317], [0.291, 3.067, 3.124], [7.523, 10.007, 4.64], [2.742, 2.361, 9.351], [4.96, 3.561, 4.438], [5.044, 5.82, 3.174], [9.995, 0.118, 4.675], [10.275, 0.96, 0.014], [0.467, 0.595, 2.359], [0.498, 5.46, 6.297], [5.858, 10.382, 7.339], [7.079, 7.231, 2.337], [4.658, 0.325, 4.573], [9.455, 8.881, 2.521], [3.764, 5.378, 6.25], [0.154, 7.517, 0.403], [5.723, 7.256, 5.477], [5.923, 9.07, 0.081], [8.746, 2.605, 1.639], [6.514, 5.349, 8.304], [1.939, 3.753, 6.849], [1.585, 8.603, 2.405], [2.738, 4.871, 9.2], [0.295, 7.727, 4.949], [3.755, 4.287, 1.789], [7.388, 0.196, 2.09], [8.095, 2.891, 6.718], [7.337, 8.252, 8.294], [2.043, 5.12, 3.991], [6.449, 3.849, 0.833], [1.947, 5.87, 1.293], [10.336, 2.312, 5.486], [9.561, 4.817, 4.498], [1.432, 0.304, 7.87], [9.119, 9.396, 9.865], [3.305, 7.469, 4.292], [3.385, 1.734, 6.766], [3.613, 0.011, 1.648], [8.9, 0.299, 7.221], [2.786, 7.582, 9.482], [5.66, 9.102, 2.994], [2.312, 2.651, 4.639], [0.26, 5.994, 8.819], [3.778, 9.966, 8.979], [10.386, 2.274, 8.306], [3.352, 9.17, 6.532], [5.147, 1.481, 10.377], [5.645, 6.332, 0.282], [2.219, 2.205, 1.183], [7.155, 4.455, 3.447], [5.402, 3.217, 6.795], [0.604, 3.917, 0.354], [8.152, 7.398, 4.451], [7.822, 1.643, 9.38], [5.028, 7.576, 7.79], [1.582, 9.552, 10.382], [9.298, 5.377, 1.87], [8.377, 6.607, 10.124], [0.275, 8.681, 8.138], [8.681, 4.282, 9.65]], "Ti": [[2.065, 7.699, 0.677], [8.941, 3.997, 2.868], [3.838, 7.182, 6.047], [6.686, 3.531, 5.593], [0.498, 9.093, 3.84], [3.127, 5.935, 2.84], [0.362, 2.181, 1.325], [3.532, 0.827, 0.048], [0.881, 4.075, 5.034], [9.517, 6.458, 5.504], [0.991, 1.458, 4.133], [3.81, 3.504, 5.87], [5.439, 3.938, 2.487], [1.847, 2.138, 7.859], [8.737, 1.114, 5.621], [2.47, 3.966, 0.343], [6.287, 0.637, 3.606], [1.74, 5.577, 7.814], [9.203, 7.736, 8.837], [7.749, 8.821, 3.162], [6.978, 5.301, 10.034], [10.07, 0.171, 8.606], [0.009, 9.638, 0.924], [8.686, 2.901, 8.48], [5.647, 9.086, 8.649], [5.585, 7.815, 1.307], [10.051, 5.645, 0.206], [6.64, 6.282, 4.095], [2.252, 8.888, 8.245], [6.707, 6.768, 7.172], [4.354, 0.244, 6.405]]}}, "run_times": ["melt and quench on the learned potential PET-MAD-S 1.6 (with VASP's single points, to correct its pressure), 6 runs (99 to 102 atoms): 7,616 to 8,201 s each on 4 vCPUs (AMD EPYC).", "r²SCAN+rVV10 relaxation in VASP, 6 runs (99 to 102 atoms): 406 to 2,231 s each on 16 vCPUs (AMD EPYC).", "r²SCAN response to a field in VASP, 4 runs (99 to 102 atoms): 1,002 to 2,560 s each on 16 vCPUs (AMD EPYC, Intel Xeon).", "r²SCAN+rVV10 force constants in VASP, 4 runs (99 to 102 atoms): 682 to 906 s each on 16 vCPUs (AMD EPYC, Intel Xeon).", "r²SCAN+rVV10 elastic constants in VASP, 6 runs (99 to 102 atoms): 936 to 3,111 s each on 16 vCPUs (AMD EPYC, Intel Xeon).", "HSE06 levels in VASP, 4 runs (99 to 102 atoms): 179 to 318 s each on 16 vCPUs (AMD EPYC, Intel Xeon).", "r²SCAN optical spectrum in VASP, 4 runs (99 to 102 atoms): 873 to 1,108 s each on 16 vCPUs (AMD EPYC)."]}